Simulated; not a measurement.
{"formula": "LiTlNd2Mo4O16", "space_group": "C2/c", "property": "band gap under pressure", "method": {"name": "r²SCAN, from cells of slightly less and more volume with the shape and atoms relaxed, at 0 K", "program": "our DFT code", "known_error": "In our tests of r²SCAN on nine mostly stiff crystals without moments, the gap's dE/d ln V was on average 1.0 eV from the measured one and its dE/dP 7 meV per GPa, though a soft crystal's error per GPa can be many times that; none of those tests used our PAW files with 4f in the core."}, "notes": ["With 4f held in the core, the band edges are those of the other electrons, and the real crystal may have a 4f level between them.", "The slopes leave out spin–orbit coupling, which can change them.", "The remaining notes are on the crystal's structure and ground state.", "Nd is calculated as trivalent, with its 4f electrons held in the core, so their moment and levels are left out. Its PAW file is pslibrary's, regenerated with an added f projector that was set by agreement with VASP.", "The gap in r²SCAN is usually too narrow, but the 4f levels that are left out, above all Pr's and Tb's, can really lie inside a wide gap, and make the real one narrower still.", "The ground state's values with spin–orbit coupling are our DFT code's without it, plus the changes that VASP finds in r²SCAN, since our DFT code can't add it with our PAW files that hold 4f electrons in the core."], "structure": {"cell": {"a": 5.331, "b": 12.956, "c": 19.656, "beta": 93.43}, "sites": [["Li", "4e", 0, 0.1848, 0.25], ["Tl", "4e", 0, 0.4649, 0.25], ["Nd", "8f", -0.0001, 0.3536, 0.0337], ["Mo", "8f", 0.0127, 0.2474, 0.6495], ["Mo", "8f", 0.0168, 0.0621, 0.0929], ["O", "8f", 0.1024, 0.0936, 0.3298], ["O", "8f", 0.1263, 0.3635, 0.8296], ["O", "8f", 0.1509, 0.1658, 0.0431], ["O", "8f", 0.1704, 0.2611, 0.5694], ["O", "8f", 0.2222, 0.044, 0.6022], ["O", "8f", 0.231, 0.2119, 0.715], ["O", "8f", 0.235, 0.1561, 0.8651], ["O", "8f", 0.2452, 0.4802, 0.5401]], "relaxed_in": "r²SCAN", "starting_structure": "a calculated one from the Materials Project"}, "values": {"gap_slope_with_pressure_meV_per_GPa": -171, "gap_slope_with_log_volume_eV": 8.0, "least_direct_gap_slope_with_log_volume_eV": 7.42, "hydrostatic_bulk_modulus_GPa": 46.8}, "ground_state": {"method": "r²SCAN", "program": "our DFT code", "energy_above_hull_meV_per_atom": 0, "band_gap_eV": 3.06, "band_gap_with_spin_orbit_eV": 3.05, "magnetic_order_without_4f_moments": "none"}, "notes_on_the_results": {"notes": ["With 2% less and more volume (steps of 0.02 in ln V), and the shape and atoms relaxed, the pressure changes by +1.01 and −0.86 GPa, which is a bulk modulus of 46.8 GPa. Each 1% of volume changes a by 0.38%, b by 0.18% and c by 0.47%, and the angles too.", "The r²SCAN gap changes by −164 meV when squeezed and by +156 meV when stretched, so dE/d ln V is 8.00 eV and dE/dP is −171.2 meV per GPa.", "The least direct gap changes by −153 meV when squeezed and by +144 meV when stretched, so its dE/d ln V is 7.42 eV and its dE/dP is −158.6 meV per GPa."]}, "run_times": {"this_property": ["Our DFT code, r²SCAN relaxation in a fixed cell, 7 runs (48 atoms, 75 k-points): from 80 s (1 step) to 4.4 min (7 steps) on 16 vCPUs (Intel Xeon), summing to 19 min.", "Our DFT code, r²SCAN single point with band energies, 3 runs (48 atoms, bands at 34 k-points): from 32 s to 71 s (both of those: 20 k-points) on 16 vCPUs (Intel Xeon), summing to 2.5 min.", "Together these used 5.8 vCPU-hours."]}}